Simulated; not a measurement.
{"formula": "Zn2Sn", "space_group": "Imm2", "property": "optical response and colour of a metal", "method": {"name": "r²SCAN", "program": "dft", "known_error": "In our tests on 21 metals, its reflectance near 633 nm missed the measured one by 4 percentage points in the median, but by 19 to 28 in copper, TiN and AuAl₂, and in an earlier test by 38 in VN."}, "notes": ["The spectrum is that of independent particles, without local fields or spin–orbit coupling. The free electrons' damping isn't calculated, but taken as 0.1 eV. The transitions between bands are smeared by 0.1 eV, and their lifetimes, which would smooth peaks and dips, are left out.", "A reflectance is a flat surface's at normal incidence, and the colour is that of its mirror reflection in daylight. They and ε are means over polarisations. The film is free-standing and has that mean ε, and the sunlight is AM1.5G. The sphere is far smaller than the wavelength, and a value for a range is a mean over photon energy. The dip is the lowest clear local minimum from 390 to 750 nm, and its place is only rough.", "The lowest plasmon is taken as the first energy at which ε₁ rises through zero with an ε₂ under 2, or under 5 if that zero is sharp. The strongest peak of energy loss can lie far higher. Over 8 eV ε₁ often grazes zero, so the plasmon can be many eV wide, and another zero could have counted. Its energy hasn't been tested against measurement.", "The remaining notes are on the crystal's structure and ground state.", "r²SCAN puts grey tin, the reference for Sn, about 0.1 eV per atom too far below white tin, the metal (against the real difference in Mehl et al., arXiv:2010.07168). So a metal's formation energy can be about 0.1 eV too high for each Sn atom, as our fit to measured intermetallics also finds, with a wide scatter. That changes its energy above the hull only where elemental Sn is a competing phase."], "structure": {"cell": {"a": 4.251, "b": 11.808, "c": 4.657}, "sites": [["Zn", "2a", 0, 0, 0], ["Zn", "2b", 0, 0.5, 0.1745], ["Zn", "4d", 0, 0.1137, 0.5037], ["Sn", "4d", 0, 0.3366, 0.6371]], "relaxed_in": "r²SCAN", "starting_structure": "a calculated one from the Alexandria database"}, "values": {"unscreened_plasma_energy_of_free_electrons_eV": 6.63, "least_unscreened_plasma_energy_over_polarisations_eV": 6.15, "polarisation_of_plasmon_and_onset": "along a", "lowest_plasmon_eV": 12.8, "interband_onset_eV": null, "reflectance_percent": {"450 nm": 76, "550 nm": 74, "633 nm": 75, "650 nm": 75}, "permittivity_at_633_nm": {"ε1": -22, "ε2": 30}, "dip_in_reflectance": {"wavelength_nm": 580, "reflectance_percent": 74}, "interband_ε2": {"0.5 eV": 100, "0.75 eV": 93, "1 eV": 65, "1.25 eV": 67, "1.5 eV": 47, "2 eV": 29, "3 eV": 15, "5 eV": 2.7}, "plasmonic_quality_−ε1/ε2_at_633_nm": 0.73, "colour_CIELAB": {"L*": 89, "a*": 0, "b*": -1, "C*": 1}, "sunlight_absorbed_by_an_opaque_piece_percent": 23, "daylight_through_a_10_nm_film_percent": 12, "width_of_hyperbolic_range_eV": 0.0, "absorption_of_a_small_sphere_in_water_um2_per_um3": {"400 to 700 nm": 7.6, "700 to 1350 nm": 2.2}, "mean_interband_ε2_from_800_to_2500_nm": 74}, "ground_state": {"method": "r²SCAN", "program": "dft", "energy_above_hull_meV_per_atom": 94, "magnetic_order": "none"}, "notes_on_the_results": {"notes": ["The free electrons' plasma energy is 6.63 eV (7.2 along a, 6.2 along b and 6.5 along c). The plasmon is given for light polarised along a, where the crystal conducts best. With the transitions between bands, the lowest plasmon lies at 12.80 eV, where that polarisation's ε₁ rises through zero and ε₂, with the free electrons' part, is 0.56.", "Up to 8 eV, the mean ε₂ of the transitions between bands has a local peak of 110 at 0.6 eV. For light polarised along a, the ε₂ of the transitions between bands is already over 1 at 0.3 eV, the lowest energy that is looked at, so no onset is given. A clear window, in which it stays under 1 just above the plasmon, is looked for only where the plasmon lies under 5 eV.", "At 633 nm, depending on the polarisation, it reflects 73% along a, 77% along b and 74% along c, a contrast of 4 points.", "The absorption of a small sphere of it in water has no strong, clear peak between 0.5 and 5 eV, but rises to 70 μm² per μm³ by 5 eV. The sphere's plasmon needs ε₁ near −3.5 and a small ε₂.", "The remaining notes are on the crystal's structure and ground state.", "The crystal's relaxation began in space group P1 with 6 atoms in the primitive cell, and ended within 0.03 Å of the higher symmetry of space group Imm2."]}, "run_times": {"this_property": ["r²SCAN single point with independent-particle optics (6 atoms, 560 k-points, 280-point k-mesh for the optics, 74 bands, k·p interpolation between the k-points): 53 s on 16 vCPUs (AMD EPYC)."]}}